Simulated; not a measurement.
{"formula": "TbRu3B2", "space_group": "P6/mmm", "property": "orbital make-up of the electronic states", "method": {"name": "r²SCAN, with Löwdin's projections of the states", "program": "our DFT code", "known_error": "In our tests on 61 crystals, our DFT code and VASP agreed within 0.05 eV on a centre and 1 point on a share nine times in ten, but another choice of orbitals often changes a share by 10 to 60% of itself, and typically moves a centre by 0.1 eV, or by 0.3 for an early metal's d and 0.7 for a metal's p."}, "notes": ["Our DFT code projects the states on free atoms' orbitals, made orthogonal by Löwdin's method, and our own script averages over energy, so counts and shares are approximate.", "A shell's centre is the mean energy of the middle 80% of its filled states, over all its element's atoms, and its marks are the means around their 10% and 90% points. Its count includes its share of the bonds, so a formally empty shell has one too.", "Energies are from the Fermi level, and states are counted down to −12 eV, or −17 for Tb 5d and B 2p. A shell may have gaps between its marks, so its centre is a mean and needn't be a level. Weight in a distant band can pull a mark far out, and the centre too.", "Densities of states are of both spins, and are converged to about 5%, except beside narrow peaks and in dips. Those at the Fermi level are averaged over about 0.1 eV, so beside a steep edge they take in its tail.", "The rest of the states lies in shells that aren't named, such as most elements' outer s, or in no orbital, as between the atoms. Most metals' empty p shells aren't projected on, so their neighbours' counts and shares take in part of that weight.", "The d shell of Tb is wide enough to take in part of the neighbours' states, so its weight in the filled states and at the Fermi level can be too high.", "The remaining notes are on the crystal's structure and ground state.", "Tb is calculated as trivalent, with its 4f electrons held in the core, so their moment and levels are left out. Its PAW file is pslibrary's, regenerated with an added f projector that was set by agreement with VASP."], "values": {"filled_shells": {"Tb 5d": {"electrons_per_atom": 2.0, "centre_eV": -2.4, "lower_mark_eV": -5.9, "upper_mark_eV": -0.6}, "Ru 4d": {"electrons_per_atom": 7.2, "centre_eV": -2.62, "lower_mark_eV": -5.7, "upper_mark_eV": -0.5}, "B 2p": {"electrons_per_atom": 2.4, "centre_eV": -3.86, "lower_mark_eV": -5.9, "upper_mark_eV": -1.3}}, "states_at_the_fermi_level_per_eV_per_atom": 0.59, "mean_states_per_eV_per_atom_in_ranges_from_the_fermi_level": {"−1.5 to 0 eV": 1.01, "−0.3 to 0 eV": 0.69, "0 to 0.3 eV": 0.59, "0 to 1.5 eV": 0.38}, "shares_at_the_fermi_level_percent": {"Ru 4d": 85, "B 2p": 7, "Tb 5d": 4, "the rest": 4}, "states_at_the_fermi_level_per_eV_per_atom_of_its_element": {"Tb 5d": 0.15, "Ru 4d": 1.01, "B 2p": 0.13}}, "structure": {"cell": {"a": 5.478, "c": 3.018}, "sites": [["Tb", "1a", 0, 0, 0], ["Ru", "3g", 0.5, 0, 0.5], ["B", "2c", "1/3", "2/3", 0]], "relaxed_in": "r²SCAN", "starting_structure": "a measured one from the Crystallography Open Database"}, "ground_state": {"method": "r²SCAN", "program": "our DFT code", "energy_above_hull_meV_per_atom": 3, "magnetic_order_without_4f_moments": "none"}, "notes_on_the_results": {"notes": ["Within 1.5 eV of the Fermi level the density of states, per eV and atom and averaged over about 0.1 eV, is highest (1.36) at −1.10 eV. It stays above half of that from −1.83 to −0.12 eV, which reaches beyond those 1.5 eV. Within 1.5 eV of the Fermi level it is lowest (0.27) at +1.05 eV."]}, "run_times": {"this_property": ["Our DFT code, r²SCAN single point with density of states (6 atoms, 768 k-points, 4,312-point k-mesh for the density of states): 25 s on 4 vCPUs (AMD EPYC)."]}}